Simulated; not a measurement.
{"formula": "YMg4Ag", "space_group": "Pmma", "property": "plasma frequency and Fermi velocity", "method": {"name": "r²SCAN", "program": "The DFT code and BoltzTraP2 26.3.1", "known_error": "In our tests on 28 metals, its plasma frequencies missed the measured ones by 13% in the median and were mostly too high, most of all in the magnets Fe and FeSn, at 1.7 and 2.6 times the measured."}, "notes": ["BoltzTraP2 interpolated the bands from 2232 irreducible k-points. The sums over the Fermi surface are at 300 K, without spin–orbit coupling. The plasma frequency is Drude's, unscreened. All electrons are taken to have one mean free path λ, which isn't calculated. Correlations that make electrons heavier are left out."], "values": {"plasma_frequency_eV": 3.98, "rms_fermi_velocity_1e5_m_per_s": 5.36, "resistivity_times_mean_free_path_1e-16_ohm_m2": 18.0, "lowest_plasma_frequency_eV": 3.32, "highest_plasma_frequency_eV": 4.71, "resistivity_times_mean_free_path_along_best_axis_1e-16_ohm_m2": 14.1, "resistivity_times_mean_free_path_along_worst_axis_1e-16_ohm_m2": 22.6}, "structure": {"cell": {"a": 8.664, "b": 4.179, "c": 7.694}, "sites": [["Y", "2e", 0.25, 0, 0.3921], ["Mg", "2a", 0, 0, 0], ["Mg", "2f", 0.25, 0.5, 0.0571], ["Mg", "4j", 0.0545, 0.5, 0.689], ["Ag", "2e", 0.25, 0, 0.7905]], "relaxed_in": "r²SCAN", "starting_structure": "a calculated one from the Alexandria database"}, "ground_state": {"method": "r²SCAN", "program": "dft", "energy_above_hull_meV_per_atom": 23, "magnetic_order": "none"}, "notes_on_the_results": {"notes": ["The plasma frequency is 4.71 eV along b, 3.79 along a and 3.32 along c, with a root mean square of 3.98. On their own k-mesh, these sums have 0.49 states per eV and atom at the Fermi level.", "The resistivity times λ is 14.1 × 10⁻¹⁶ Ω m² along b, 19.6 along a and 22.6 along c, with a harmonic mean of 18.0.", "The remaining notes are on the crystal's structure and ground state.", "The crystal lies 23 meV per atom above another structure of this formula, one built by analogy with a form of LaMg₄Cu, in space group P-62m."]}, "run_times": {"this_property": ["r²SCAN single point with band energies, 10 runs (12 atoms, 168 k-points): from 8 s (bands at 140 k-points) to 49 s (bands at 1,116 k-points) on 16 vCPUs, summing to 3.9 min.", "BoltzTraP2, band interpolation and Boltzmann transport, 5 runs (12 atoms): from 3 s (8 bands, 60 irreducible k-points) to 31 s (8 bands, 2,232 irreducible k-points) on 4 vCPUs, summing to 53 s.", "Together these used 66 vCPU-minutes."]}}